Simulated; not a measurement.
{"formula": "SrPd5", "space_group": "P6/mmm", "property": "surface energy and work function", "of": {"face": "(1 0 -1 1)", "termination": "half a plane of Pd, with Pd at 0.53 Å and SrPd2 at 1.60 Å beneath it as cut"}, "method": {"name": "r²SCAN on a slab", "program": "dft", "known_error": "In our r²SCAN tests, work functions were 0.2 eV too low on average and up to 0.7 (37 faces of 16 crystals), and five elements' mean surface energies within 21% of measurement; compounds' are untested."}, "notes": ["The surface stress is rough: in our test on one face of a metal, it went from 0.8 to 1.9 N/m with the mesh and the thickness.", "The cut leaves half of one plane on each side, and a face that ends in a whole plane can have very different values.", "The cut breaks 28.8 Pd–Pd (2.70 to 3.12 Å) and 23.0 Sr–Pd (3.12 to 3.48 Å) bonds per nm², for the two new faces together.", "The slab is bare and stoichiometric. A learned potential (PET-OMat) chose its cut and starting positions, from which r²SCAN relaxed it. A reconstruction may have been missed, and no other thickness was tried."], "structure": {"cell": {"a": 5.405, "c": 4.399}, "sites": [["Sr", "1a", 0, 0, 0], ["Pd", "2c", "1/3", "2/3", 0], ["Pd", "3g", 0.5, 0, 0.5]], "relaxed_in": "r²SCAN", "starting_structure": "a measured one from the Crystallography Open Database", "slab": {"atoms": 60, "thickness_A": 16.0, "surface_cell": {"a": 6.97, "b": 10.34, "gamma": 74.4}}}, "values": {"surface_energy_J_per_m2": 1.46, "work_function_eV": 4.25, "tensile_surface_stress_averaged_over_directions_N_per_m": 1.1, "outer_atoms_move_out_from_slab_middle_A": {"Pd": -0.07}}, "ground_state": {"method": "r²SCAN", "program": "dft", "energy_above_hull_meV_per_atom": 0, "magnetic_order": "none"}, "notes_on_the_results": {"notes": ["Another cut of this face gives 1.45 J/m², as the mean of its two sides.", "Another cut of this face gives 1.44 J/m², as the mean of its two sides."]}, "run_times": {"this_property": ["The learned potential PET-OMat, first guess at the structure, which DFT may not use (6 atoms): 13 s on 4 vCPUs (AMD EPYC).", "The learned potential PET-OMat, screening and relaxations of candidate slabs, 3 runs (at most 112 atoms): from 35 s (1 face) to 2.5 min (12 faces) on 16 vCPUs, summing to 4.2 min.", "r²SCAN relaxation in a fixed cell, 5 runs (cell with vacuum, 4 steps): from 18 s (24 atoms, 49 k-points) to 2.8 min (60 atoms, 24 k-points) on 16 vCPUs (AMD EPYC), summing to 7.0 min.", "r²SCAN single point, 6 runs: from 19 s (24 atoms, 100 k-points, cell with vacuum) to 4.1 min (60 atoms, 48 k-points, cell with vacuum) on 16 vCPUs (AMD EPYC), summing to 9.3 min.", "r²SCAN single point, 3 runs (6 atoms): from 13 s (1,500 k-points) to 44 s (2,100 k-points) on 4 vCPUs (AMD EPYC), summing to 93 s.", "Together these used 5.6 vCPU-hours.", "These runs were for 5 cuts of its faces together."]}}